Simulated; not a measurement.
{"formula": "Ba2SnS4", "space_group": "Ama2", "property": "surface energy and band edges", "of": {"face": "(0 1 0)", "termination": "half a plane of Ba, with S at 0.71 Å beneath it as cut"}, "method": {"name": "r²SCAN+rVV10 on a slab, with HSE06 for the band edges that are marked so", "program": "dft", "known_error": "In our tests on ten faces, ionisation energies were on average 0.4 eV off in HSE06 and 0.8 in r²SCAN, and up to 1.1 and 1.7 too low (MgO), and seven faces' affinities 0.3 and 0.4 eV off on average, and up to 0.9 and 1.2; the surface energy is untested."}, "notes": ["The cut leaves half of one plane on each side, and a face that ends in a whole plane can have very different values.", "The cut breaks 12.8 Ba–S (3.03 to 3.57 Å) bonds per nm², for the two new faces together.", "The slab is bare and stoichiometric. A learned potential (PET-OMat) chose its cut and starting positions, from which r²SCAN+rVV10 relaxed it, with its middle held. A reconstruction may have been missed.", "The values leave out spin–orbit coupling.", "The remaining notes are on the crystal's structure and ground state.", "The gap in r²SCAN+rVV10 is typically 20 to 30% too narrow, by our tests."], "caution": "The crystal's structure or ground state is in some doubt; see the notes after the results.", "values": {"surface_energy_J_per_m2": 0.56, "ionisation_energy_eV": 4.63, "electron_affinity_eV": 1.67, "ionisation_energy_hse06_eV": 4.99, "electron_affinity_hse06_eV": 1.42, "gap_at_face_eV": 2.96, "tensile_surface_stress_averaged_over_directions_N_per_m": 0.1, "outer_atoms_move_out_from_slab_middle_A": {"Ba": -0.48}}, "structure": {"cell": {"a": 10.34, "b": 10.694, "c": 7.582}, "sites": [["Ba", "4a", 0, 0, 0], ["Ba", "4b", 0.25, 0.1885, 0.4589], ["Sn", "4b", 0.25, 0.2795, 0.9715], ["S", "4b", 0.25, 0.0791, 0.8226], ["S", "4b", 0.25, 0.4335, 0.7413], ["S", "8c", 0.0591, 0.2819, 0.1529]], "relaxed_in": "r²SCAN+rVV10", "starting_structure": "a calculated one from the Open Quantum Materials Database", "slab": {"atoms": 42, "thickness_A": 16.0, "surface_cell": {"a": 7.58, "b": 10.34, "gamma": 90.0}}}, "ground_state": {"method": "r²SCAN+rVV10", "program": "dft", "energy_above_hull_meV_per_atom": 13, "magnetic_order": "none"}, "notes_on_the_results": {"notes": ["The remaining notes are on the crystal's structure and ground state.", "The crystal lies 13 meV per atom above another structure of this formula, one from the Materials Project in space group P2_1/c."]}, "run_times": {"this_property": ["The learned potential PET-OMat, first guess at the structure, which DFT may not use (14 atoms): 10 s on 4 vCPUs (AMD EPYC).", "The learned potential PET-OMat, screening and relaxations of candidate slabs, 3 runs (at most 128 atoms): from 78 s (1 face) to 9.9 min (13 faces) on 16 vCPUs, summing to 13 min.", "r²SCAN+rVV10 relaxation in a fixed cell, 6 runs (6 k-points, cell with vacuum): from 37 s (28 atoms, 6 steps) to 2.1 min (70 atoms, 5 steps) on 16 vCPUs, summing to 7.0 min.", "r²SCAN+rVV10 single point, 8 runs (cell with vacuum): from 9 s (28 atoms, 6 k-points) to 91 s (84 atoms, 6 k-points) on 16 vCPUs, summing to 4.5 min.", "r²SCAN+rVV10 single point, 4 runs: from 23 s (14 atoms, 30 k-points) to 55 s (28 atoms, 4 k-points, cell with vacuum) on 4 vCPUs (Intel Xeon), summing to 2.5 min.", "r²SCAN+rVV10 single point with band energies, 3 runs (6 k-points, cell with vacuum): from 1.8 min (42 atoms, bands at 17 k-points) to 6.0 min (70 atoms, bands at 14 k-points) on 16 vCPUs (Intel Xeon), summing to 12 min.", "r²SCAN+rVV10 single point with band energies, 2 runs (14 atoms, bands at 1 k-point): 14 s (18 k-points) and 16 s (32 k-points) on 4 vCPUs (Intel Xeon).", "HSE06 single point, 4 runs: from 16 s (14 atoms, 32 k-points) to 7.8 min (56 atoms, 4 k-points, cell with vacuum) on 16 vCPUs, summing to 11 min.", "Together these used 13 vCPU-hours.", "These runs were for 3 cuts of its faces together."]}}